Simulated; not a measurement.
{"formula": "YHSe", "space_group": "P-6m2", "property": "phonon spectrum", "method": {"name": "harmonic phonons by finite displacements in r²SCAN", "program": "Our DFT code for the forces and phonopy 4.13 for the interpolation, with our own scripts for the force constants and sums", "known_error": "In our tests of r²SCAN on insulators without moments, the highest optical frequency at Γ, without any longitudinal shift, was typically 1.3% from the measured one (91 crystals) and the entropy at 298 K 1.2% (62), with nine in ten within about 6 and 4%, but one soft polar mode was 30% too low."}, "notes": ["The force constants are from frozen waves at 12 distinct wavevectors, on a superlattice that is at least 15 Å across.", "The LO–TO splitting is from Born charges and ε∞ found by perturbation theory in our DFT code with r²SCAN.", "The optical frequencies at Γ are without the shift of the longitudinal modes.", "The sums over the modes are given whether or not the crystal survives to each temperature, and leave out anharmonicity and thermal expansion.", "An instability between the calculated wavevectors could be missed, as could a weak one to a uniform strain.", "The Debye temperature is that of a Debye spectrum with the same mean frequency, and can lie far from the usual one, which rests on the sound waves.", "The dispersion's lines are in the reciprocal axes of the conventional cell, and run from Γ up to the wave that doubles the primitive cell. A point with * is interpolated, which is least sure for the lowest branches, and can make a real mode imaginary. At ζ = 0 the longitudinal modes have their shift for that direction.", "The remaining notes are on the crystal's structure and ground state.", "The gap in r²SCAN is typically 20 to 30% too narrow, by our tests."], "values": {"has_imaginary_modes": false, "highest_frequency_cm-1": 1191, "optical_frequencies_at_gamma_cm-1": [183, 183, 193, 777, 1072, 1072], "highest_longitudinal_frequency_at_gamma_cm-1": 1191, "frequencies_at_zone_boundary_cm-1": {"M": [118, 128, 165, 166, 172, 227, 786, 1072, 1168], "A": [121, 121, 136, 136, 195, 211, 810, 1099, 1099], "L": [132, 149, 152, 158, 195, 200, 783, 1082, 1140]}, "dispersion_cm-1": {"(ζ, 0, 0)": {"ζ = 0": [0, 0, 0, 183, 193, 214, 777, 1072, 1191], "ζ = 1/8*": [41, 42, 69, 181, 191, 215, 778, 1073, 1191], "ζ = 1/4": [78, 81, 127, 177, 184, 217, 780, 1073, 1187], "ζ = 3/8*": [106, 113, 162, 170, 174, 223, 784, 1073, 1175], "ζ = 1/2": [118, 128, 165, 166, 172, 227, 786, 1072, 1168]}, "(ζ, ζ, 0)": {"ζ = 0": [0, 0, 0, 183, 193, 214, 777, 1072, 1191], "ζ = 1/6*": [92, 94, 138, 179, 182, 215, 782, 1076, 1180], "ζ = 1/4": [126, 133, 162, 168, 182, 212, 788, 1082, 1150], "ζ = 1/3*": [142, 153, 158, 162, 192, 202, 791, 1092, 1127], "ζ = 1/2": [118, 128, 165, 166, 172, 227, 786, 1072, 1168]}, "(0, 0, ζ)": {"ζ = 0": [0, 0, 0, 183, 183, 255, 812, 1072, 1072], "ζ = 1/8*": [36, 36, 61, 179, 179, 253, 812, 1076, 1076], "ζ = 1/4": [70, 70, 117, 169, 169, 245, 812, 1086, 1086], "ζ = 3/8*": [100, 100, 152, 152, 165, 230, 811, 1095, 1095], "ζ = 1/2": [121, 121, 136, 136, 195, 211, 810, 1099, 1099]}}, "density_of_states": {"bin_width_cm-1": 100, "percent_of_modes": [4, 55, 7, 0, 0, 0, 0, 10, 1, 0, 11, 11]}, "mean_frequency_cm-1": 440, "mean_frequency_by_element_cm-1": {"Y": 164, "H": 1001, "Se": 155}, "debye_temperature_of_the_mean_frequency_K": 844, "widest_gap_cm-1": 522, "branch_groups": [{"branches": 6, "range_cm-1": [0, 255], "kinetic_energy_percent": {"Se": 50, "Y": 50}}, {"branches": 1, "range_cm-1": [777, 812], "kinetic_energy_percent": {"H": 100}}, {"branches": 2, "range_cm-1": [1072, 1191], "kinetic_energy_percent": {"H": 100}}], "zero_point_energy_meV_per_atom": 81.8, "vibrational_free_energy_meV_per_atom": {"50 K": 82, "100 K": 80, "200 K": 67, "298 K": 48, "600 K": -46, "1000 K": -223}, "vibrational_entropy_J_per_K_mol_atoms": {"50 K": 1.5, "100 K": 6.8, "200 K": 16.1, "298 K": 22.6, "600 K": 36.3, "1000 K": 47.9}, "isochoric_heat_capacity_J_per_K_mol_atoms": {"50 K": 4.2, "100 K": 11.0, "200 K": 15.3, "298 K": 17.5, "600 K": 21.7, "1000 K": 23.5}, "isochoric_specific_heat_at_298_K_J_per_g_K": 0.311, "mean_on_site_force_constant_N_per_m": {"Y": 159, "H": 61, "Se": 120}, "rms_displacement_along_one_axis_at_298_K_Å": {"Y": 0.067, "H": 0.14, "Se": 0.072}, "rms_displacement_along_one_axis_at_0_K_Å": {"Y": 0.036, "H": 0.132, "Se": 0.039}, "rms_displacement_by_axis_at_298_K_Å": {"Y": {"c": 0.068, "perpendicular to c": 0.066}, "H": {"c": 0.156, "perpendicular to c": 0.131}, "Se": {"c": 0.069, "perpendicular to c": 0.073}}}, "structure": {"cell": {"a": 3.839, "c": 3.919}, "sites": [["Y", "1a", 0, 0, 0], ["H", "1c", "1/3", "2/3", 0], ["Se", "1f", "2/3", "1/3", 0.5]], "relaxed_in": "r²SCAN", "starting_structure": "a calculated one from the Materials Project"}, "ground_state": {"method": "r²SCAN", "program": "our DFT code", "energy_above_hull_meV_per_atom": 0, "magnetic_order": "none"}, "repeats": [{"of": "harmonic phonons", "report": ["VASP repeated the harmonic phonons with r²SCAN, on our DFT code's structure, at all its wavevectors. The Born charges and ε∞ are our DFT code's.", "Stability of the harmonic phonons in r²SCAN: no mode is imaginary at the wavevectors that were calculated, and the interpolation finds none between them, though it can miss a weak instability to a uniform strain.", "At Γ the optical modes are at 183 (×2), 193, 776 and 1072 (×2) cm⁻¹. That is without the field of a longitudinal wave, with which the highest is 1190 cm⁻¹. The whole spectrum's top is 1191 cm⁻¹.", "On the zone's boundary, where a wave doubles the cell, the lowest mode at each point is 118 cm⁻¹ at M, 121 cm⁻¹ at A and 132 cm⁻¹ at L. The softest has 52% of its kinetic energy on Se and 48% on Y, and moves the atoms mostly perpendicular to c.", "Branches, with each element's share of their kinetic energy: 6 from 0 to 255 cm⁻¹ (50% Se, 50% Y); 1 from 776 to 812 cm⁻¹ (100% H); 2 from 1072 to 1191 cm⁻¹ (100% H). The widest gap between them spans 521 cm⁻¹. The lowest gap runs from 255 to 776 cm⁻¹, and the frequency of its upper edge is 3.04 times that of its lower edge.", "The mean frequency is 440 cm⁻¹. By element it is 164 for Y, 1001 for H and 155 for Se. At 298 K the root-mean-square displacement along one axis, averaged over all directions, is 0.067 Å for Y, 0.140 Å for H and 0.072 Å for Se.", "The zero-point energy is 81.8 meV per atom, and the vibrational free energy, with it, is 48 meV per atom at 298 K, −46 at 600 K and −223 at 1000 K. At 298 K the entropy is 22.6 and the heat capacity at constant volume 17.5 J/(K·mol of atoms), which is 70% of 3R. These leave out anharmonicity and thermal expansion.", "For this check both codes moved the atoms by about 0.025 Å, and not the first run's 0.003, so our test by energy that the electrons kept their state is looser. VASP's energy at rest isn't tested, since the codes' energies can't be compared.", "VASP repeated the forces on our DFT code's structure."], "run_times": {"this_calculation": ["Our DFT code, r²SCAN single point, 42 runs: from 10 s (3 atoms, 8×8×8 k-mesh) to 44 s (12 atoms, 128 k-points) on 4 vCPUs (AMD EPYC), summing to 20 min.", "phonopy, phonon spectrum and thermal properties from given force constants (3 atoms): 2 s on 4 vCPUs (Intel Xeon)."]}}], "notes_on_the_results": {"notes": ["The zone's boundary is listed only where a wave doubles the cell. The softest mode there has 52% of its kinetic energy on Se and 48% on Y, and moves the atoms mostly perpendicular to c. Se moves furthest.", "The remaining notes are on the crystal's structure and ground state.", "An estimate puts this formula's other structure higher. It rests on a stored DFT result in our DFT code's r²SCAN+rVV10, shifted by a fit to the scale of our DFT code's r²SCAN. Only the shift depends on a structure that a learned potential relaxed."]}, "run_times": {"this_property": ["Our DFT code, r²SCAN single point, 43 runs: from 9 s (3 atoms, 8×8×8 k-mesh) to 41 s (12 atoms, 128 k-points) on 4 vCPUs (AMD EPYC), summing to 20 min.", "Our DFT code, r²SCAN DFPT permittivity and Born charges with their ground state (3 atoms, 7×7×7 k-mesh, further k-points of its own for the field's response): 16 s on 4 vCPUs (AMD EPYC).", "phonopy, phonon spectrum and thermal properties from given force constants (3 atoms): 2 s on 4 vCPUs (AMD EPYC).", "phonopy, phonon density of states from given force constants (3 atoms): 2 s on 4 vCPUs (AMD EPYC).", "phonopy, phonon dispersion from given force constants (3 atoms): 2 s on 4 vCPUs (AMD EPYC).", "Together these used 81 vCPU-minutes."]}}